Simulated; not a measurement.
{"formula": "NaMgF3", "space_group": "Pm-3m", "property": "band gap under pressure", "method": {"name": "r²SCAN, from cells of slightly less and more volume with the shape and atoms relaxed, at 0 K", "program": "dft", "known_error": "In our tests of r²SCAN on nine mostly stiff crystals without moments, the gap's dE/d ln V was on average 1.0 eV from the measured one and its dE/dP 7 meV per GPa, though a soft crystal's error per GPa can be many times that."}, "notes": ["The remaining notes are on the crystal's structure and ground state.", "A real form can lie above another if it is made at high pressure or temperature. DFT can also misrank two forms, as r²SCAN puts rutile above anatase, and hcp Co above bcc.", "The gap of a halide in r²SCAN is typically 25 to 35% too narrow, by our tests."], "structure": {"cell": {"a": 3.887}, "sites": [["Na", "1a", 0, 0, 0], ["Mg", "1b", 0.5, 0.5, 0.5], ["F", "3c", 0, 0.5, 0.5]], "relaxed_in": "r²SCAN", "starting_structure": "a calculated one from the Materials Project"}, "values": {"gap_slope_with_pressure_meV_per_GPa": 62.7, "gap_slope_with_log_volume_eV": -4.97, "least_direct_gap_slope_with_log_volume_eV": -5.28, "hydrostatic_bulk_modulus_GPa": 79.2}, "measured": ["Measured on NaMgF3 (orthorhombic perovskite, Pnma): bulk modulus 81 GPa (powder, XRD equation of state).", "Measured on NaMgF3 (orthorhombic perovskite, Pnma): bulk modulus 75.7 GPa (single crystal, 298 K, adiabatic)."], "ground_state": {"method": "r²SCAN", "program": "dft", "energy_above_hull_meV_per_atom": 50, "band_gap_eV": 7.07, "magnetic_order": "none"}, "notes_on_the_results": {"notes": ["With 2% less and more volume (steps of 0.02 in ln V), and the shape and atoms relaxed, the pressure changes by +1.65 and −1.52 GPa, which is a bulk modulus of 79.2 GPa.", "The r²SCAN gap changes by +100 meV when squeezed and by −98 meV when stretched, so dE/d ln V is −4.97 eV and dE/dP is 62.7 meV per GPa.", "The least direct gap changes by +106 meV when squeezed and by −105 meV when stretched, so its dE/d ln V is −5.28 eV and its dE/dP is 66.7 meV per GPa.", "The remaining notes are on the crystal's structure and ground state.", "The crystal lies 50 meV per atom above another structure of this formula, a measured one (COD 9010943) in space group Pnma."]}, "run_times": {"this_property": ["r²SCAN relaxation in a fixed cell, 3 runs (5 atoms, 686 k-points, 1 step): 7 s each on 4 vCPUs (Intel Xeon), summing to 21 s.", "r²SCAN single point with band energies, 3 runs (5 atoms, bands at 36 k-points): from 4 s (256 k-points) to 4 s (128 k-points) on 4 vCPUs (Intel Xeon), summing to 12 s.", "Together these used 2.2 vCPU-minutes."]}}